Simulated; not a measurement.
{"formula": "Li2CoSnS4", "space_group": "Pc", "property": "lattice thermal conductivity", "of": {"temperature_K": 300}, "method": {"name": "the phonons' Boltzmann equation with three-phonon, four-phonon and isotope scattering but none by spins, and wave-like tunnelling between branches, on forces from r²SCAN", "program": "The DFT code, phono3py 4.13 and FourPhonon 1.3, with our own scripts for the force constants", "known_error": "In our test of r²SCAN near 300 K on 44 crystals that are bonded in three dimensions, it lay typically 13% above single crystals' measured values and 50% above polycrystals', and one in ten was off by a factor of 2. None of those was a metal or a magnet, or held hydrogen."}, "notes": ["The conductivity is a mean over directions, for the perfect lattice as it is at 0 K, whether or not that survives to this temperature.", "The force constants were fitted to the forces in 70 randomly displaced supercells, with Born charges found by perturbation theory with PBEsol+U, on the crystal as relaxed in that, with a U of 3.32 eV on Co.", "The strongest bonds set the cubic forces' share, which says little of a loosely held atom.", "The carriers' medians are weighted by the heat that each mode carries, and that of the free path needn't be the product of the other two. These medians follow whichever modes still carry the heat, so more scattering can raise them.", "Branches are counted from the lowest at each wavevector.", "The phonons' mesh has 405 wavevectors, and a listed mode's share of the heat is that of all its equivalent wavevectors together. The modes nearest Γ also stand for the longer waves that the mesh misses, so their shares, and those of the lowest frequencies, depend on the mesh.", "Tunnelling between branches is in the conductivity, and is left out of the shares of the heat and of the medians.", "The grains' walls are taken to scatter every phonon. The values by axis within one grain include tunnelling.", "An element's sites are numbered in the order in which the structure lists them.", "The heat capacity and the diffusivity too are the vibrations' alone.", "Wavevectors q are in the reciprocal axes of the conventional cell.", "The values leave out spin–orbit coupling.", "The remaining notes are on the crystal's structure and ground state.", "r²SCAN can choose the wrong magnetic order, or give one to a crystal that really has none."], "caution": "The crystal's structure or ground state is in some doubt; see the notes after the results.", "structure": {"cell": {"a": 6.365, "b": 6.707, "c": 10.184, "beta": 128.68}, "sites": [["Li", "2a", 0, 0.1628, 0], ["Li", "2a", 0.2536, 0.3359, 0.753], ["Co", "2a", 0.5018, 0.1725, 0.5041], ["Sn", "2a", 0.7454, 0.3282, 0.2501], ["S", "2a", 0.1354, 0.1752, 0.4995], ["S", "2a", 0.3767, 0.3169, 0.2607], ["S", "2a", 0.6195, 0.1504, 0.0041], ["S", "2a", 0.8565, 0.3306, 0.7406]], "relaxed_in": "r²SCAN", "starting_structure": "a measured one from the Crystallography Open Database"}, "values": {"conductivity_W_per_m_K": 8.4, "conductivity_by_axis_W_per_m_K": {"a": 9.2, "b": 8.2, "c": 8.1}, "principal_conductivities_W_per_m_K": [7.7, 8.2, 9.2], "isotopically_pure_conductivity_W_per_m_K": 8.6, "conductivity_in_100_nm_grains_W_per_m_K": 4.2, "conductivity_by_axis_within_one_100_nm_grain_W_per_m_K": {"a": 4.8, "b": 4.0, "c": 4.2}, "frequency_below_which_heat_is_carried_in_100_nm_grains_cm-1": {"50%": 57, "90%": 124}, "percent_of_heat_by_the_lowest_three_branches_in_100_nm_grains": 63, "lattice_thermal_diffusivity_mm2_per_s": 4.9, "isochoric_heat_capacity_MJ_per_m3_K": 1.72, "heat_carriers": {"median_free_path_nm": 100, "median_speed_km_per_s": 2.2, "median_lifetime_ps": 41, "percent_of_heat_capacity_that_carries_half_the_heat": 1.1}, "frequency_below_which_heat_is_carried_cm-1": {"50%": 42, "90%": 101}, "percent_of_heat_by_frequency_cm-1": {"0 to 20": 9, "20 to 40": 36, "40 to 60": 30, "60 to 80": 12, "80 to 100": 3, "100 to 120": 4, "120 to 140": 3, "over 140": 3}, "percent_of_heat_by_branch": {"1": 31, "2": 30, "3": 18, "4": 4, "5": 3, "6": 2, "7 to 48": 13}, "modes_that_carry_the_most_heat": [{"branch": 2, "at": "q = (0, 1/9, 0)", "equivalent_wavevectors": 2, "frequency_cm-1": 14, "speed_km_per_s": 2.6, "lifetime_ps": 340, "percent_of_heat": 2.4}, {"branch": 2, "at": "q = (1/9, 1/9, 0)", "equivalent_wavevectors": 4, "frequency_cm-1": 25, "speed_km_per_s": 2.8, "lifetime_ps": 120, "percent_of_heat": 2.1}, {"branch": 3, "at": "q = (0, 1/9, 0)", "equivalent_wavevectors": 2, "frequency_cm-1": 26, "speed_km_per_s": 4.5, "lifetime_ps": 95, "percent_of_heat": 2.1}, {"branch": 3, "at": "q = (1/9, 0, −1/5)", "equivalent_wavevectors": 2, "frequency_cm-1": 32, "speed_km_per_s": 4.6, "lifetime_ps": 68, "percent_of_heat": 2.0}, {"branch": 2, "at": "q = (1/9, 1/9, −1/5)", "equivalent_wavevectors": 4, "frequency_cm-1": 25, "speed_km_per_s": 2.8, "lifetime_ps": 110, "percent_of_heat": 1.9}, {"branch": 1, "at": "q = (1/9, 0, 0)", "equivalent_wavevectors": 2, "frequency_cm-1": 17, "speed_km_per_s": 2.4, "lifetime_ps": 200, "percent_of_heat": 1.7}, {"branch": 1, "at": "q = (1/9, 1/9, −1/5)", "equivalent_wavevectors": 4, "frequency_cm-1": 21, "speed_km_per_s": 2.4, "lifetime_ps": 130, "percent_of_heat": 1.7}, {"branch": 3, "at": "q = (1/9, 0, 0)", "equivalent_wavevectors": 2, "frequency_cm-1": 34, "speed_km_per_s": 4.4, "lifetime_ps": 58, "percent_of_heat": 1.6}], "heat_capacity_weighted_anharmonic_linewidth_percent_of_frequency": 1.1, "cubic_forces_at_classical_thermal_displacements_percent_of_harmonic": 22, "four_phonon_percent_of_heat_carrying_phonons_scattering": 10, "tunnelling_percent_of_conductivity": 1}, "ground_state": {"method": "r²SCAN", "program": "dft", "energy_above_hull_meV_per_atom": 0, "magnetic_order": "antiferromagnetic"}, "notes_on_the_results": {"notes": ["The direction of the lowest principal value lies 8° from the normal to a and b.", "The forces are those of the antiferromagnetic state that was calculated, at 0 K. Its spins then have less symmetry than the crystal, so the fit averages the force constants over their domains, and misses the harmonic forces by 0.5%. Heat that the spins carry is left out, and so is their scattering of phonons. That scattering would lower the lattice's part, above all where the spins are disordered. In our test at 300 K, MnF₂, MnO and MnTe, and NiO and Fe₂O₃ with a U, came out at 0.7 to 1.4 times their measured conductivities, but Cr₂O₃ at 3.4 times.", "The conductivity would be 12% higher without four-phonon scattering, and unchanged in the relaxation-time approximation.", "Our own correction for the longest sound waves, which phono3py's mesh samples poorly, gives 13% of the conductivity.", "By the fitted force constants, the lowest optical mode at Γ is 64 cm⁻¹, with 60% of its kinetic energy on Sn and 34% on S (16% on S3 and 15% on S1); and the lowest mode of the waves that double the cell, at q = (0, 0, 1/2), is 49 cm⁻¹, with 43% of its kinetic energy on Sn, 35% on S and 19% on Co. A mode can be low because its atoms are heavy, so these shares needn't show which atom is held most loosely.", "A separate calculation of its harmonic spectrum, by frozen waves, found no imaginary mode at its own wavevectors.", "The remaining notes are on the crystal's structure and ground state.", "Without a U, the gap in r²SCAN of a compound with moments on an open d shell can be several times too narrow."]}, "run_times": {"this_property": ["Drawing of randomly displaced supercells: 5 s on 4 vCPUs (AMD EPYC).", "r²SCAN single point, 74 runs (spin-polarised): from 27 s (96 atoms, 3 k-points) to 3.6 min (160 atoms, 2×2×2 k-mesh) on 16 vCPUs (AMD EPYC), summing to 87 min.", "PBEsol+U single point, 3 runs (32 atoms, spin-polarised): from 15 s (18 k-points) to 36 s (60 k-points) on 16 vCPUs (AMD EPYC), summing to 68 s.", "PBEsol+U search for the lowest filling of the orbitals (32 atoms, 9 k-points, spin-polarised, light settings): 69 s on 4 vCPUs (AMD EPYC).", "PBEsol+U relaxation (32 atoms, 18 k-points, spin-polarised, 5 steps): 40 s on 16 vCPUs (AMD EPYC).", "PBEsol+U single point with band energies, 2 runs (32 atoms, 60 k-points, spin-polarised): 76 s (bands at 29 k-points) and 99 s (bands at 61 k-points) on 16 vCPUs (AMD EPYC).", "PBEsol+U DFPT permittivity and Born charges with their ground state (32 atoms, 30 k-points, further k-points of its own for the field's response, spin-polarised): 6.3 min on 16 vCPUs (AMD EPYC).", "phono3py and FourPhonon, phonon Boltzmann transport with three-phonon scattering and randomly sampled four-phonon processes, after a fit of force constants to given forces (16 atoms, 405 three-phonon q-points): 6.4 min on 16 vCPUs (AMD EPYC).", "Together these used 28 vCPU-hours."]}}